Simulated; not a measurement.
{"formula": "HfCu2P2", "space_group": "P-3m1", "property": "vacancy", "of": {"defect": "P vacancy", "charge": 0}, "method": {"name": "r²SCAN supercell, relaxed in a fixed cell", "program": "dft", "known_error": "In 25 pure metals the vacancy's energy was 0.3 eV from the measured one on average and up to 1.1 eV off; no alloy or metallic compound was checked, and of magnetic compounds only two oxides, whose O vacancies were 0.3 and 0.9 eV too high."}, "notes": ["It is in a supercell of 60 atoms that repeats every 9.7 Å.", "In the compound the chemical potential of P is at most its element's, and wherever it is lower, the vacancy costs less by as much.", "The values leave out spin–orbit coupling."], "structure": {"cell": {"a": 3.782, "c": 6.134}, "sites": [["Hf", "1a", 0, 0, 0], ["Cu", "2d", "1/3", "2/3", 0.3646], ["P", "2d", "1/3", "2/3", 0.7527]], "relaxed_in": "r²SCAN", "starting_structure": "a calculated one from the Materials Project"}, "values": {"formation_energy_with_its_atom_put_in_its_element_eV": 2.63, "the_same_with_no_atom_moved_eV": 3.25, "element_as": "black P (space group Cmce; measured enthalpies usually start from red P or else from white P, which lies higher)", "change_of_net_moment_muB": 0.0}, "ground_state": {"method": "r²SCAN", "program": "dft", "energy_above_hull_meV_per_atom": 0, "magnetic_order": "none"}, "notes_on_the_results": {"notes": ["Relaxing moves the nearest atoms: 4 Cu by between 0.60 Å inwards and 0.14 Å outwards; 3 Hf by 0.13 Å outwards. The distances that shorten by 0.4 Å or more, to under 3.6 Å, are 3 Cu–Cu from 3.78 to 2.78 Å.", "A learned potential (PET-OMat) gave DFT its first guess, and found no other low minimum by pushing the atoms around this vacancy. From the undistorted crystal, DFT reached the same energy."]}, "run_times": {"this_property": ["The learned potential PET-OMat, relaxations of a supercell with a vacancy (59 atoms, 1 defect position): 31 s on 16 vCPUs (Intel Xeon).", "r²SCAN relaxation in a fixed cell, 3 runs (3×3×3 k-mesh): from 64 s (59 atoms, 4 steps) to 2.0 min (60 atoms, 4 steps) on 16 vCPUs (Intel Xeon), summing to 4.5 min.", "r²SCAN single point, 7 runs: from 28 s (5 atoms, 2,100 k-points) to 3.1 min (59 atoms, 175 k-points) on 16 vCPUs (Intel Xeon), summing to 9.4 min.", "r²SCAN single point (5 atoms, 324 k-points): 6 s on 4 vCPUs (Intel Xeon).", "Together these used 3.8 vCPU-hours.", "Its runs, timed or not, include those on the perfect crystal, but not any shared ones behind its element's energy."]}}